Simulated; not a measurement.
{"film": "amorphous In–Ga–Zn oxide (In:Ga:Zn = 2:1:3)", "defect": "a proton", "series": "Protons in whole cells of amorphous In–Ga–Zn oxides, from film to film", "method": "Plane-wave PAW DFT in our DFT code, at the one k-point (¼, ¼, ¼) and at the film's own fixed lattice. r²SCAN found the structures, with the middle of a smooth cutoff at 330 eV in the searches and then at 540 eV. HSE06, DD-PBE0 and HISS are single points at those structures, at 510 eV. DD-PBE0 has 1/ε∞ = 0.26 of exact exchange, by the film's calculated ε∞, and HISS is a double range-separated hybrid. An even number of electrons was relaxed without spin, and then tested for a lower magnetic state in r²SCAN, but not in the hybrids. \"HSE06, relaxed\" has each structure converged again in HSE06. The search alone was at the k-point (½, ½, ½). A site is named by the metals about its O in the perfect film. The proton was relaxed from three starts on every O, and from more on the lower ones, with no anneal of the film. The hydride was relaxed in holes throughout the cell, and again about the lowest. A minimum or a hop wasn't kept if its atoms that move over 0.5 Å are 20 or more, and form a chain across the cell, and so join their own images. A glass can relax for good when it's disturbed. So at low or limiting minima the defect was undone and the film relaxed, and any gain of over 0.05 eV was added back there, and at each minimum that is nearer to that film than to the first. That test can miss a gain, so a low site may still owe some of its depth to one. It can also find a gain that a form hadn't taken, which puts that form too high. At −1, H was also searched throughout the cell as a hydroxyl beside two electrons that metals trap, mostly by drawing two metals together as the O between them made way. That search was at (¼, ¼, ¼), and passed over any form whose undoing left the glass itself lower. Each such form has its own correction for images. It had no hops, so how fast it arises is unknown. The table's energies are r²SCAN single points at 540 eV on the search's structures. An O's lowest minimum may also be one that the search for hops came upon, and the low sites were searched hardest. The cell's lowest were relaxed again at 540 eV. A linear fit of ours, of the hybrids' energies to interatomic distances, then picked any further minima of charge +1 that a hybrid might put under the lowest, and up to three of those were converged too. One was passed over if it lay in another relaxed film, or if its own or a neighbour's undoing showed a gain in r²SCAN, or by that fit one of over half its depth in a hybrid. No value is the fit's. A formation energy has the Fermi level at the same method's conduction edge, with the atoms at rest, counts O from ½O₂ and H from ½H₂, and has Kumagai and Oba's correction for a charge's images, as the mean over the cell's converged structures at that charge. The level is the Fermi level at which the lowest forms that were found at the two charges tie, wherever they lie in the cell. It's counted from that edge, so one in the gap is negative. Lengths, charges and harmonic wavenumbers are r²SCAN's. In, Ga and Zn count as bonded to O within 2.65, 2.35 and 2.5 Å, and to H within 2.45, 2.2 and 2.25. A bond to O is broken or made if it passes that by 0.15 Å on both sides.", "film's_making": "The film is modelled by 7 cubic, periodic and stoichiometric cells of 162 atoms, with no surface and no hydrogen of their own. A learned potential cooled each from a melt, at 10 K/ps from 1,900 to 700 K, at no pressure. 3 more of this film's cells were dropped for beginning to crystallise. r²SCAN relaxed the cells to zero pressure, though a cube keeps a shear stress of about 1 GPa, and aged them: it put a vacancy (neutral, and +2) or a proton at each O, or a hydride beside each metal atom, relaxed, undid that and relaxed again, and kept any form that was over 0.04 eV lower with no O–O or metal–metal bond. A wider search can still find lower ones. A sputtered or ALD film isn't made so, and its structure may differ.", "known_errors": "In six cells of different compositions, r²SCAN's search for the proton went on with more starts at every O and about 70% more hops, which lowered the lowest site in one, by 0.06 eV. An anneal by a learned potential, of 32 ps at up to 900 K, then led to a deeper site in two, by 0.12 and 0.18 eV (9 and 15% of the long-range barrier), or in all six, by up to 0.5, if changes that span the cell count. None of those cells was of lowered density. Some of a site's depth in a hybrid may be a gain of the film's that r²SCAN lacks. The remaining tests were of defects at single sites in such films. Forms in five compositions were relaxed again in cells eight times as large, in r²SCAN at the lower cutoff and with no new search. Some bare vacancies then gave their electrons to the band, and fell by 0.4 to 1.5 eV (30% of r²SCAN's gap or more), so the small cell can hold forms that a film wouldn't. They were all three neutral ones whose filled level lay within 0.3 eV of the conduction edge, three of 13 from there to 0.7, and seven of nine at +1 within 0.6, but none of 13 deeper forms. With electrons kept at the defect, 39 levels moved by 0.05 eV (root mean square; 4% of that gap), and 81 formation energies by 0.06, but 20 others, in which more than five atoms move over 0.5 Å, by 0.18 (15%). At the same structures, 16 r²SCAN levels differed in VASP by 0.04 eV, and 40 formation energies by 0.07 (root mean squares; 3 and 5% of the gap). From each method's conduction edge, 29 levels lay on average 0.57 eV higher in r²SCAN than in the RPA with G₀W₀'s edge, and 0.40 higher in HSE06 (19 and 14% of G₀W₀'s gap). DD-PBE0's and HISS's differed from the RPA's by 2 and 5% of it (root mean squares), though their gaps are 17% wider. Those tests were made before the hydroxyl was searched at −1. With about twice the starts its energy stayed within 0.05 eV at 17 of 24 sites, fell at six, by up to 0.3 eV (about 25% of r²SCAN's gap), and rose at one, by 0.4. A site then also starts from the whole cell's other minima, which lowered about one in eight, by a median of 0.3 eV and up to 1.2. Others may be missed by as much. In cells eight times as large, 20 forms with two electrons trapped beside one H were relaxed again too. Five of the nine whose filled level lay over r²SCAN's conduction edge or within 0.3 eV of it gave them to the band, but none of 11 deeper ones. With their electrons kept, their levels moved by 0.05 eV (root mean square; 3% of r²SCAN's gap). With the hydroxyl, 13 r²SCAN levels differed in VASP by 0.02 eV (2% of the gap), and 11 lay on average 0.57 eV over the RPA's, HSE06's 0.36 over, DD-PBE0's 0.04 under and HISS's 0.06 over (19, 12, 1 and 2% of G₀W₀'s gap). The correction for images puts its whole charge at the H, which by a model of two point charges lowers its level by about 0.02 eV.", "lab_check": "We found no measured thermodynamic level or formation energy of this defect in an amorphous film, so those and their trends with composition are unchecked. r²SCAN and HSE06 make H a shallow donor in crystalline ZnO, In₂O₃ and β-Ga₂O₃, as H or muonium is observed to be, while DD-PBE0 and HISS put its (+1/−1) level 0.3 eV under β-Ga₂O₃'s conduction edge. In dense amorphous InGaZnO₄ each method makes the lowest H⁺ stabler than the lowest H⁻ up to the conduction edge, in all eight cells, and in HSE06 no neutral atom was stable at any of 58 sites, as measured carriers and muons imply. A hydroxyl beside two trapped electrons, which was searched after that check, is stabler than the cell's lowest H⁺ at the edge in one of them in DD-PBE0 and HISS, and in none in r²SCAN or HSE06. With no bar set, H⁻'s filled level there (at the 50 or so sites where it stood out from the valence band) was on average 27% shallower in HSE06 than a measured state that grows with H but may be OH's, and 3 to 6% deeper in HISS and DD-PBE0. Five of hydrogen's harmonic wavenumbers in crystalline ZnO and In₂O₃ were 5.3% from measured ones in r²SCAN (root mean square, with the stretches' anharmonicity taken out), which just misses our bar of 5%. HSE06's gap of amorphous InGaZnO₄ is 21% under measured ones, and DD-PBE0's and HISS's are 8 to 9% over.", "cell": {"name": "cell 4", "atoms": "In24 Ga12 Zn36 O90", "side_Å": 12.63, "film's_density_g/cm³": 6.06, "defects_per_cm³": "5e+20"}, "table_in_r²SCAN": {"columns": "the O and its metals; and at its lowest minimum, H's distances to that O and to the next in Å, the furthest move of an atom of the film in Å, and the energy. Energies are in eV, over the table's lowest.", "rows": ["72 In3Ga 1.013 1.60 0.4 1.08", "73 In2Zn2 0.972 2.27 0.7 1.18", "74 InGaZn 0.969 2.59 0.2 0.94", "75 InZn2 0.973 2.06 1.1 0.33", "76 Zn4 1.040 1.49 1.3 0.78", "77 In3Zn 1.011 1.57 1.0 1.25", "78 In3 0.974 2.11 0.4 0.73", "79 InGaZn 1.006 1.74 0.3 1.09", "80 In2Zn 0.985 1.89 1.0 0.49", "81 InZn3 0.969 1.81 0.8 1.53", "82 In3Ga 0.997 1.71 0.7 0.63", "83 In3 0.976 2.18 0.4 0.39", "84 InGaZn2 0.992 1.78 0.8 0.65", "85 In2Ga 0.989 1.80 0.3 0.70", "86 In3Zn 0.991 1.73 0.3 0.96", "87 In4 1.043 1.46 0.6 0.57", "88 InZn3 0.977 1.98 0.6 1.83", "89 GaZn2 0.981 1.90 0.7 1.10", "90 In2Zn 0.969 2.40 1.1 0.72", "91 InZn2 1.000 1.70 0.3 0.71", "92 InZn3 0.969 2.40 0.5 0.50", "93 InGaZn 0.996 1.86 0.7 0.71", "94 InGaZn3 0.994 1.66 0.7 1.13", "95 InGa2Zn 1.015 1.63 0.3 1.95", "97 In2GaZn 0.982 1.91 0.8 0.76", "98 In2Ga 1.014 1.63 0.6 0.50", "99 In3Zn 0.996 1.83 0.8 0.93", "100 Zn4 0.966 2.36 0.6 1.07", "101 GaZn3 0.991 1.90 1.0 1.12", "102 In2Zn2 0.986 1.78 0.8 1.14", "103 InZn2 0.973 1.87 0.2 0.90", "104 InGaZn2 1.006 1.68 0.4 1.39", "105 In2Zn2 1.030 1.48 1.2 0.27", "106 InZn2 0.989 1.83 1.3 0.18", "107 In2Zn2 1.034 1.52 0.7 0.92", "108 In2GaZn 1.022 1.54 0.4 1.08", "109 GaZn3 0.984 1.87 0.8 0.79", "110 In2Zn2 0.985 1.93 0.6 1.20", "111 InGa2 0.978 1.82 0.7 1.08", "112 Ga2Zn 0.990 1.77 0.8 1.19", "113 In2Zn2 0.970 2.41 1.1 0.59", "114 InGa2 1.032 1.57 0.7 0.78", "115 InGaZn2 0.981 2.16 0.8 0.73", "116 In2GaZn 0.989 1.73 0.8 0.70", "117 In2Zn2 0.971 2.19 0.8 1.05", "118 Zn4 0.986 1.89 1.1 0.23", "119 InGaZn 1.023 1.52 0.5 0.73", "120 In2Zn2 1.014 1.49 1.1 0.00", "121 InGaZn2 0.971 2.34 0.9 1.62", "122 InGaZn 0.978 2.41 0.2 0.97", "123 InGaZn2 1.040 1.53 0.6 1.24", "124 InZn3 0.971 2.40 2.0 0.79", "125 In3Zn 1.002 1.64 0.6 0.90", "126 In2Zn2 0.993 1.86 0.8 1.21", "127 In2Zn2 0.982 1.82 0.8 0.38", "128 In3Zn 0.988 1.98 0.5 1.55", "129 In3Zn 1.021 1.63 0.6 1.13", "130 In3Zn 0.968 2.53 0.5 1.08", "131 InZn3 0.968 2.51 0.7 0.90", "132 In2Zn 1.003 1.72 0.9 0.54", "133 Ga2Zn2 1.076 1.38 0.5 0.90", "134 InGaZn2 1.034 1.51 0.7 0.53", "135 In2Zn2 0.973 2.07 0.7 0.91", "136 In2Zn2 0.979 1.98 0.7 0.62", "137 Ga2Zn 0.990 2.13 0.4 1.42", "138 In2Zn2 1.013 1.57 0.8 0.45", "139 In2GaZn 0.979 1.94 1.0 1.38", "140 InZn2 0.990 1.69 0.5 0.37", "141 InGaZn 0.971 2.76 0.4 1.12", "142 InGaZn2 1.002 1.60 0.4 1.30", "143 InZn3 1.006 1.57 0.4 0.92", "144 GaZn4 1.037 1.45 0.7 0.94", "145 InGaZn 1.002 1.60 0.5 0.81", "146 In2Zn2 0.991 1.82 0.7 0.76", "147 Zn4 0.973 2.24 0.8 0.48", "148 Zn4 0.979 1.90 1.2 0.10", "149 In2Ga2 0.979 1.76 0.4 0.97", "150 In2GaZn 0.985 1.93 0.5 1.17", "151 In2GaZn 0.971 2.44 0.6 0.53", "152 Zn4 0.998 1.73 0.8 0.59", "153 InGaZn2 0.996 1.82 0.7 1.39", "154 In2GaZn 0.978 2.10 0.5 1.42", "155 In2Zn 1.005 1.64 0.4 0.38", "156 InGaZn2 0.975 2.17 0.3 0.95", "157 Ga2Zn 0.995 1.65 0.5 1.74", "158 In2Ga 1.019 1.54 0.5 1.06", "159 In2GaZn 1.046 1.46 0.6 1.30", "160 In2Zn2 0.971 2.13 0.5 1.42", "161 In2Zn 0.985 1.71 0.7 0.32"], "mean_eV": 0.9, "standard_deviation_eV": 0.39, "mean_by_metals_eV": {"In2Zn": "0.49 at 5 sites", "InZn2": "0.50 at 5 sites", "Zn4": "0.54 at 6 sites", "In2Ga": "0.75 at 3 sites", "In2Zn2": "0.81 at 15 sites", "InGaZn": "0.91 at 7 sites", "In2GaZn": "1.04 at 8 sites", "InZn3": "1.08 at 6 sites", "InGaZn2": "1.09 at 9 sites", "In3Zn": "1.11 at 7 sites", "Ga2Zn": "1.45 at 3 sites"}}, "O_on_which_no_minimum_was_kept": {"InZn4": 1}, "cell's_gap_eV": {"r²SCAN": 1.13, "HSE06": 2.23, "DD-PBE0": 3.02, "HISS": 3.15, "HSE06, relaxed": 2.29}, "lowest_at_charge_+1": [{"site": "O 120 (In2Zn2)", "its_metals_in_the_perfect_film_(and_how_many_O_each_has)": "Zn at 2.06 Å (4 O), Zn at 2.13 Å (5 O), In at 2.14 Å (5 O), In at 2.16 Å (6 O)", "hydrogen_is": "a hydroxyl", "hydrogen": [{"nearest_O_Å": 1.013, "next_O_Å": 1.49, "between_those_O_Å": 2.5, "nearest_O's_metals": "Zn at 1.98 Å (4 O), In at 2.17 Å (6 O), Zn at 2.18 Å (5 O)", "Bader_charge_e": 0.62}], "H's_wavenumbers_cm⁻¹": [2751, 1340, 1069], "film's_change": {"furthest_move": "O by 1.15 Å", "move_over_0.5_Å": "7 O, 2 Zn and 1 In", "bonds_broken": "3 In–O and 3 Zn–O", "bonds_made": "2 In–O and 3 Zn–O"}, "atoms_within_3.5_Å_xyz": "H 0.00 0.00 0.00; O -0.77 -0.15 0.64; O 1.12 0.35 -0.93; Zn -0.75 1.58 1.59; Zn 0.48 -0.53 2.38; In -2.02 -1.35 -0.66; O 1.26 -1.86 1.27; Ga 1.72 2.05 -0.44; In 2.56 -0.96 -0.15; In 0.10 0.77 -2.68; O -0.85 -1.08 -2.50; O 0.26 2.89 0.47; O -1.57 1.84 -1.71; O 2.96 0.99 0.74; O -0.72 -3.06 -0.71; O 0.84 1.44 2.78", "formation_energy_eV": {"r²SCAN": -1.44, "HSE06": -1.37, "DD-PBE0": -1.03, "HISS": -1.15, "HSE06, relaxed": -1.31}}, {"site": "O 120 (In2Zn2)", "its_metals_in_the_perfect_film_(and_how_many_O_each_has)": "Zn at 2.06 Å (4 O), Zn at 2.13 Å (5 O), In at 2.14 Å (5 O), In at 2.16 Å (6 O)", "hydrogen_is": "a hydroxyl", "hydrogen": [{"nearest_O_Å": 1.012, "next_O_Å": 1.51, "between_those_O_Å": 2.52, "nearest_O's_metals": "Zn at 1.98 Å (4 O), In at 2.16 Å (6 O), Zn at 2.22 Å (5 O)", "Bader_charge_e": 0.62}], "H's_wavenumbers_cm⁻¹": [2765, 1340, 1044], "film's_change": {"furthest_move": "O by 1.17 Å", "move_over_0.5_Å": "7 O, 2 Zn and 1 In", "bonds_broken": "2 In–O and 3 Zn–O", "bonds_made": "1 In–O and 3 Zn–O"}, "atoms_within_3.5_Å_xyz": "H 0.00 0.00 0.00; O -0.78 -0.14 0.63; O 1.12 0.41 -0.92; Zn -0.72 1.62 1.54; Zn 0.56 -0.47 2.37; In -2.03 -1.30 -0.69; O 1.32 -1.79 1.24; In 2.62 -0.89 -0.20; Ga 1.76 2.11 -0.47; In 0.13 0.82 -2.69; O -0.85 -1.03 -2.52; O -1.54 1.89 -1.73; O 0.29 2.95 0.44; O -0.69 -2.98 -0.73; O 0.87 1.49 2.74; O 3.01 1.05 0.71; Zn 0.28 -3.36 0.90", "formation_energy_eV": {"r²SCAN": -1.43, "HSE06": -1.35, "DD-PBE0": -1.01, "HISS": -1.13, "HSE06, relaxed": -1.3}}, {"site": "O 106 (InZn2)", "its_metals_in_the_perfect_film_(and_how_many_O_each_has)": "Zn at 1.89 Å (4 O), Zn at 1.97 Å (4 O), In at 2.14 Å (6 O)", "hydrogen_is": "a hydroxyl", "hydrogen": [{"nearest_O_Å": 0.989, "next_O_Å": 1.83, "between_those_O_Å": 2.81, "nearest_O's_metals": "Zn at 2.08 Å (4 O), Zn at 2.24 Å (5 O), In at 2.26 Å (6 O)", "Bader_charge_e": 0.59}], "H's_wavenumbers_cm⁻¹": [3232, 1087, 939], "film's_change": {"furthest_move": "Zn by 1.33 Å", "move_over_0.5_Å": "2 Zn and 2 O", "bonds_broken": "2 Zn–O", "bonds_made": "2 Zn–O"}, "atoms_within_3.5_Å_xyz": "H 0.00 0.00 0.00; O 0.79 0.01 0.60; O -1.30 0.17 -1.28; Zn 0.57 -2.22 0.72; Zn 1.12 2.06 0.68; In 0.32 1.13 -2.22; O -0.29 2.55 -0.52; Zn -1.65 -0.29 2.17; In 2.84 -0.30 -0.30; O 1.75 -0.63 -2.22; O -0.81 -1.96 2.00; O -0.09 -2.74 -1.06; Zn -1.46 -1.64 -1.94; In -2.36 1.96 -0.55; O 2.56 1.78 -0.67; O -3.01 0.58 1.07; O -0.78 1.35 3.02; O 2.65 -2.03 0.94", "formation_energy_eV": {"r²SCAN": -1.27, "HSE06": -1.1, "DD-PBE0": -0.77, "HISS": -0.79, "HSE06, relaxed": -1.04}}, {"site": "O 106 (InZn2)", "its_metals_in_the_perfect_film_(and_how_many_O_each_has)": "Zn at 1.89 Å (4 O), Zn at 1.97 Å (4 O), In at 2.14 Å (6 O)", "hydrogen_is": "a hydroxyl", "hydrogen": [{"nearest_O_Å": 0.989, "next_O_Å": 1.83, "between_those_O_Å": 2.81, "nearest_O's_metals": "Zn at 2.08 Å (4 O), Zn at 2.24 Å (5 O), In at 2.26 Å (6 O)", "Bader_charge_e": 0.59}], "H's_wavenumbers_cm⁻¹": [3238, 1085, 938], "film's_change": {"furthest_move": "Zn by 1.32 Å", "move_over_0.5_Å": "3 Zn and 2 O", "bonds_broken": "1 In–O and 3 Zn–O", "bonds_made": "3 Zn–O"}, "atoms_within_3.5_Å_xyz": "H 0.00 0.00 0.00; O 0.80 0.01 0.58; O -1.33 0.14 -1.26; Zn 0.57 -2.22 0.72; Zn 1.15 2.05 0.64; In 0.28 1.07 -2.25; O -0.26 2.51 -0.57; Zn -1.66 -0.30 2.17; In 2.84 -0.31 -0.32; O 1.73 -0.63 -2.23; O -0.80 -1.96 2.00; Zn -1.47 -1.68 -1.93; O -0.09 -2.76 -1.06; In -2.35 1.97 -0.55; O 2.59 1.80 -0.70; O -3.01 0.58 1.08; O -0.80 1.32 3.04; O 2.64 -2.02 0.95", "formation_energy_eV": {"r²SCAN": -1.24, "HSE06": -1.1, "DD-PBE0": -0.77, "HISS": -0.84, "HSE06, relaxed": -1.07}}], "lowest_H⁻_at_charge_−1,_from_150_starts": [{"hydrogen_is": "H on metal", "hydrogen": [{"nearest_O_Å": 2.392, "its_metals": "In at 1.75 Å (5 O), Zn at 1.83 Å (4 O)", "Bader_charge_e": -0.39}], "H's_wavenumbers_cm⁻¹": [1799, 712, 512], "film's_change": {"furthest_move": "O by 0.71 Å", "move_over_0.5_Å": "1 O and 1 Zn", "bonds_broken": "1 Zn–O", "bonds_made": "1 Zn–O"}, "atoms_within_3.5_Å_xyz": "H 0.00 0.00 0.00; In 1.04 -0.56 1.29; Zn -0.32 0.35 -1.76; O 0.18 2.18 -0.97; O 0.05 -1.65 -1.79; O -2.28 0.34 -1.68; O -0.61 0.46 2.78; O 0.10 -2.51 1.44; O 1.74 1.43 1.88; Zn -0.58 -2.92 -0.38; O 2.77 -1.34 -0.08; Zn 1.79 -2.47 -1.35; In 1.71 2.87 0.29; Ga -2.40 0.45 2.32; O -2.77 1.69 0.97", "formation_energy_eV": {"r²SCAN": 0.96, "HSE06": 0.82, "DD-PBE0": 0.47, "HISS": 0.49, "HSE06, relaxed": 0.8}}, {"hydrogen_is": "H on metal", "hydrogen": [{"nearest_O_Å": 2.288, "its_metals": "In at 1.76 Å (5 O), Zn at 1.80 Å (4 O)", "Bader_charge_e": -0.39}], "H's_wavenumbers_cm⁻¹": [1736, 774, 571], "film's_change": {"furthest_move": "O by 0.69 Å", "move_over_0.5_Å": "1 O"}, "atoms_within_3.5_Å_xyz": "H 0.00 0.00 0.00; In 0.24 -0.64 1.62; Zn -1.10 0.24 -1.41; O -0.74 2.09 -0.56; O -0.76 -1.80 -1.43; O 2.08 -1.57 0.20; O 1.00 1.35 2.28; In 0.87 2.70 0.63; Zn 0.97 -2.64 -0.97; In 2.97 -0.02 -1.01; O 1.72 -0.56 -2.56; O -1.41 0.39 2.79; O -0.72 -2.55 1.77; O -3.05 0.18 -1.26; Zn -1.41 -3.05 -0.02; O 2.88 1.70 0.31", "formation_energy_eV": {"r²SCAN": 0.95, "HSE06": 0.79, "DD-PBE0": 0.45, "HISS": 0.44, "HSE06, relaxed": 0.78}}], "level_(+1/−1)_with_H⁻_alone_at_−1,_from_the_conduction_edge_eV": {"r²SCAN": 1.2, "HSE06": 1.08, "DD-PBE0": 0.74, "HISS": 0.8, "HSE06, relaxed": 1.04}, "methods_agree_on_its_sign": true, "lowest_hydroxyls_beside_two_trapped_electrons_at_charge_−1,_from_405_starts": [{"hydrogen_is": "a hydroxyl", "hydrogen": [{"nearest_O_Å": 1.004, "next_O_Å": 1.56, "between_those_O_Å": 2.55, "nearest_O's_metals": "Zn at 1.97 Å (4 O), In at 2.14 Å (6 O)", "Bader_charge_e": 0.62}], "trapped_electrons": {"of_the_highest_filled_level": "In with 3 O has 26% (and gains 0.75 e)"}, "H's_wavenumbers_cm⁻¹": [2931, 1305, 930], "film's_change": {"furthest_move": "O by 0.88 Å", "move_over_0.5_Å": "2 O", "bonds_broken": "2 In–O", "bonds_made": "2 Zn–O"}, "atoms_within_3.5_Å_xyz": "H 0.00 0.00 0.00; O -0.82 -0.10 0.56; O 1.19 0.48 -0.89; Zn -0.65 1.61 1.55; In -2.02 -1.22 -0.81; O 1.38 -1.67 1.25; Zn 0.72 -0.42 2.51; In 0.21 0.87 -2.66; In 2.69 -0.81 -0.21; O -0.76 -0.98 -2.54; Ga 1.88 2.16 -0.43; O -1.45 1.98 -1.78; O -0.63 -2.90 -0.68; O 0.39 2.99 0.47; O 0.94 1.54 2.75; O 3.11 1.11 0.73; Zn 0.36 -3.27 0.96", "formation_energy_eV": {"r²SCAN": 0.34, "HSE06": 0.1, "DD-PBE0": -0.2, "HISS": -0.07, "HSE06, relaxed": 0.03}, "notes": ["Here, in r²SCAN, HSE06 and HISS, the highest filled level lies over the conduction edge or within 0.3 eV of it, so in a larger cell the band may take its electrons.", "It came from the search at a single site, whose runs are in that one's record."]}, {"hydrogen_is": "a hydroxyl", "hydrogen": [{"nearest_O_Å": 0.996, "next_O_Å": 1.75, "between_those_O_Å": 2.75, "nearest_O's_metals": "Zn at 1.97 Å (4 O), In at 2.17 Å (6 O), In at 2.42 Å (6 O)", "Bader_charge_e": 0.6}], "trapped_electrons": {"of_the_highest_filled_level": "Ga with 3 O has 23% (and gains 0.72 e), In with 6 O has 13% (and gains 0.37 e)", "closest_of_those_metals": "Ga–In at 2.72 Å, against 3.09 in the perfect film"}, "H's_wavenumbers_cm⁻¹": [3090, 1149, 958], "film's_change": {"furthest_move": "O by 1.59 Å", "move_over_0.5_Å": "2 O and 1 In", "bonds_broken": "1 In–O and 1 Ga–O", "bonds_made": "2 In–O"}, "atoms_within_3.5_Å_xyz": "H 0.00 0.00 0.00; O -0.24 -0.95 -0.19; O 0.44 1.63 0.45; Zn 1.26 0.63 1.82; Zn 1.49 -1.90 -0.11; O -1.04 1.22 -1.89; In -0.81 -0.75 -2.28; In -1.73 2.04 -0.10; O 2.70 -0.45 0.39; O 0.44 -0.81 2.82; O 1.68 -0.58 -2.45; In -1.29 -2.27 1.53; O -3.25 0.65 0.48; Ga 3.14 -0.05 -1.36; Ga -3.27 -1.19 0.00; In 1.52 3.07 -0.66", "formation_energy_eV": {"r²SCAN": 0.82, "HSE06": 0.67, "DD-PBE0": 0.34, "HISS": 0.5, "HSE06, relaxed": 0.59}, "notes": ["Here, in r²SCAN, the highest filled level lies over the conduction edge or within 0.3 eV of it, so in a larger cell the band may take its electrons.", "Converging it again in HSE06 moved an atom by 0.6 Å, to another structure, whose energy is the one given.", "The film doesn't go back once this form is undone, but in r²SCAN stays 0.79 eV over where it began, which could hide a gain of its own."]}, {"hydrogen_is": "a hydroxyl", "hydrogen": [{"nearest_O_Å": 0.97, "next_O_Å": 2.26, "between_those_O_Å": 3.09, "nearest_O's_metals": "Zn at 1.95 Å (4 O), In at 2.27 Å (6 O), Zn at 2.31 Å (3 O)", "Bader_charge_e": 0.58}], "trapped_electrons": {"of_the_highest_filled_level": "Zn with 3 O has 15% (and gains 0.44 e), Zn with 3 O has 14% (and gains 0.40 e), Zn with 3 O has 12% (and gains 0.31 e)", "closest_of_those_metals": "Zn–Zn at 2.41 Å, against 2.61 in the perfect film"}, "H's_wavenumbers_cm⁻¹": [3655, 825, 761], "film's_change": {"furthest_move": "O by 2.67 Å", "move_over_0.5_Å": "2 O and 1 Zn", "bonds_broken": "5 Zn–O", "bonds_made": "3 In–O and 1 Zn–O"}, "atoms_within_3.5_Å_xyz": "H 0.00 0.00 0.00; O -0.18 0.33 -0.89; O 1.15 0.46 1.89; Zn -1.45 -0.84 -1.80; Zn 0.07 2.07 1.59; O -0.03 -2.24 1.34; In 1.77 0.20 -2.04; In 1.97 -1.40 1.25; O 2.14 -1.47 -0.86; Zn 0.03 2.64 -0.94; Zn -2.85 0.50 0.45; O -1.84 2.00 1.21; O -2.89 -1.17 -0.53; O 2.93 1.30 -0.41", "formation_energy_eV": {"r²SCAN": 0.89, "HSE06": 0.87, "DD-PBE0": 0.54, "HISS": 0.76, "HSE06, relaxed": 0.71}, "notes": ["Converging it again in HSE06 moved an atom by 0.6 Å, to another structure, whose energy is the one given.", "The film doesn't go back once this form is undone, but in r²SCAN stays 1.20 eV over where it began, which could hide a gain of its own."]}, {"hydrogen_is": "a hydroxyl", "hydrogen": [{"nearest_O_Å": 0.976, "next_O_Å": 1.81, "between_those_O_Å": 2.67, "nearest_O's_metals": "Zn at 1.93 Å (4 O), Zn at 2.08 Å (5 O), Zn at 2.14 Å (5 O)", "Bader_charge_e": 0.59}], "trapped_electrons": {"of_the_highest_filled_level": "In with 4 O has 19% (and gains 0.69 e), Zn with 3 O has 16% (and gains 0.42 e)", "closest_of_those_metals": "In–Zn at 2.54 Å, against 3.40 in the perfect film"}, "H's_wavenumbers_cm⁻¹": [3495, 1067, 785], "film's_change": {"furthest_move": "O by 2.87 Å", "move_over_0.5_Å": "4 O and 3 Zn", "bonds_broken": "4 In–O, 1 Ga–O and 7 Zn–O", "bonds_made": "7 Zn–O"}, "atoms_within_3.5_Å_xyz": "H 0.00 0.00 0.00; O -0.04 -0.70 -0.68; O -0.82 0.72 1.44; Zn -1.93 -1.32 -0.07; Zn -0.19 0.27 -2.34; Zn 0.33 -0.80 2.39; Zn 0.98 -2.35 0.22; O -0.63 2.06 -1.59; O 2.29 1.15 -0.89; O -0.64 -2.45 1.20; In -1.98 2.00 0.02; O 1.75 0.72 2.17; Ga 2.92 0.54 0.70; Zn 0.99 2.77 -0.89; O -2.93 0.18 -1.00; O 2.80 -1.31 0.42; In 0.35 2.33 2.44", "formation_energy_eV": {"r²SCAN": 0.9, "HSE06": 0.6, "DD-PBE0": 0.26, "HISS": 0.26, "HSE06, relaxed": 0.57}, "notes": ["The film doesn't go back once this form is undone, but in r²SCAN stays 1.83 eV over where it began, which could hide a gain of its own."]}], "that_level_with_the_lower_of_H⁻_and_a_hydroxyl_beside_two_trapped_electrons_eV": {"r²SCAN": 0.89, "HSE06": 0.73, "DD-PBE0": 0.42, "HISS": 0.54, "HSE06, relaxed": 0.67}, "methods_agree_on_that_one's_sign": true, "note_on_it": "In r²SCAN, HSE06 and HISS it rests on a shallow trap, whose electrons the band may take in a larger cell.", "notes": ["The defect was undone at 73 minima of charge +1, and the film gained under 0.05 eV at each."], "run_times": ["rough r²SCAN relaxations of a search, in our DFT code, 73 runs (162 to 163 atoms): 7 to 71 s each on one H200.", "r²SCAN single points at the search's sites, with the search for lower states, in our DFT code, 4 runs (163 atoms): 62 to 97 s each on one H200.", "r²SCAN relaxation and single point, in our DFT code, 10 runs (162 to 163 atoms): 12 to 20 s each on one H200.", "single points in HSE06, DD-PBE0, HISS, with the search for lower states, in our DFT code, 22 runs (162 to 163 atoms): 35 to 53 s each on one H200.", "HSE06 relaxation and single point, in our DFT code, 10 runs (162 to 163 atoms): 19 to 26 s each on one H200.", "single points in r²SCAN, HSE06, DD-PBE0, HISS, with the search for lower states, in our DFT code (162 atoms): 97 s on one H200.", "single points in HSE06, with the search for lower states, in our DFT code (162 atoms): 31 s on one H200.", "the whole cell's rough r²SCAN force constants, by finite differences, in our DFT code, 19 runs (163 atoms): 112 to 130 s each on one H200.", "r²SCAN saddle search and single point, in our DFT code, 12 runs (163 atoms): 12 to 20 s each on one H200.", "HSE06 saddle search and single point, in our DFT code, 12 runs (163 atoms): 24 to 43 s each on one H200.", "the molecule H₂ in each method, in our DFT code (2 atoms): 46 s on one H200.", "r²SCAN saddle search and single point, in our DFT code, 2 runs (163 atoms): 261 to 334 s each on 8 vCPUs (AMD EPYC, Intel Xeon).", "single points in HSE06, DD-PBE0, HISS, with the search for lower states, in our DFT code, 2 runs (163 atoms): 40 to 47 s each on one H100.", "HSE06 saddle search and single point, in our DFT code, 2 runs (163 atoms): 38 to 51 s each on one H100.", "the whole cell's rough r²SCAN force constants, by finite differences, in our DFT code, 2 runs (163 atoms): 135 to 142 s each on one H100.", "r²SCAN force constants by finite differences, in our DFT code, 9 runs (163 atoms): 10 to 18 s each on one H200.", "rough r²SCAN relaxations of a search, in our DFT code, 107 runs (162 to 163 atoms): 110 to 3,207 s each on 4 vCPUs (AMD EPYC, Intel Xeon).", "r²SCAN relaxation and single point, in our DFT code, 6 runs (162 to 163 atoms): 138 to 529 s each on 8 vCPUs (AMD EPYC, Intel Xeon).", "single points in HSE06, DD-PBE0, HISS, with the search for lower states, in our DFT code, 3 runs (163 atoms): 1,415 to 2,431 s each on 16 vCPUs (Intel Xeon).", "HSE06 relaxation and single point, in our DFT code, 3 runs (163 atoms): 396 to 552 s each on 16 vCPUs (AMD EPYC, Intel Xeon).", "r²SCAN force constants by finite differences, in our DFT code, 3 runs (163 atoms): 350 to 471 s each on 8 vCPUs (AMD EPYC, Intel Xeon)."]}